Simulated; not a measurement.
{"formula": "NaSr4Sb3O12", "space_group": "P2_1/c", "property": "orbital make-up of the electronic states", "method": {"name": "r²SCAN, with Löwdin's projections of the states", "program": "our DFT code", "known_error": "In our tests on 61 crystals, our DFT code and VASP agreed within 0.05 eV on a centre and 1 point on a share nine times in ten, but another choice of orbitals often changes a share by 10 to 60% of itself, and typically moves a centre by 0.1 eV, or by 0.3 for an early metal's d and 0.7 for a metal's p."}, "notes": ["Our DFT code projects the states on free atoms' orbitals, made orthogonal by Löwdin's method, and our own script averages over energy, so counts and shares are approximate.", "A shell's centre is the mean energy of the middle 80% of its filled states, over all its element's atoms, and its marks are the means around their 10% and 90% points. Its count includes its share of the bonds, so a formally empty shell has one too.", "What a shell has below the lowest energy that is counted, as in the 2s bands of N, O and F, is left out, so its count can be short.", "Energies are from the valence-band top, and states are counted down to −12 eV, or −17 for Sb 5s. A shell may have gaps between its marks, so its centre is a mean and needn't be a level. Weight in a distant band can pull a mark far out, and the centre too.", "The shares of the highest filled and the lowest empty state are means over any states that are degenerate with them. Those within 0.3 eV can differ, since a flatter band nearby can outweigh that state.", "The rest of the states lies in shells that aren't named, such as most elements' outer s, or in no orbital, as between the atoms. Most metals' empty p shells aren't projected on, so their neighbours' counts and shares take in part of that weight.", "The empty d shell of Sr is projected on for the shares, and not for the counts.", "The d shell of Sr is wide enough to take in part of the neighbours' states, so its weight in the filled states can be too high.", "These states are calculated without spin–orbit coupling, which would split Sb 5p.", "The remaining notes are on the crystal's structure and ground state.", "The gap in r²SCAN is typically 20 to 30% too narrow, by our tests."], "values": {"filled_shells": {"Sb 5s": {"electrons_per_atom": 0.7, "centre_eV": -7.58, "lower_mark_eV": -9.9, "upper_mark_eV": -4.6}, "Sb 5p": {"electrons_per_atom": 1.1, "centre_eV": -4.21, "lower_mark_eV": -6.4, "upper_mark_eV": -2.4}, "O 2p": {"electrons_per_atom": 5.2, "centre_eV": -1.72, "lower_mark_eV": -4.7, "upper_mark_eV": -0.4}}, "shares_within_0.3_eV_of_the_valence_band_top_percent": {"O 2p": 96, "Sr 4d": 2, "the rest": 2}, "shares_within_0.3_eV_of_the_conduction_band_bottom_percent": {"O 2p": 35, "Sb 5s": 32, "Sr 4d": 2, "Sb 5p": 1, "the rest": 30}, "shares_of_the_highest_filled_state_percent": {"O 2p": 96, "Sr 4d": 2, "the rest": 1}, "shares_of_the_lowest_empty_state_percent": {"O 2p": 33, "Sb 5s": 31, "Sr 4d": 2, "the rest": 35}}, "structure": {"cell": {"a": 8.119, "b": 8.103, "c": 11.453, "beta": 134.83}, "sites": [["Na", "2a", 0, 0, 0], ["Sr", "4e", 0.0268, 0.246, 0.2617], ["Sr", "4e", 0.4618, 0.7454, 0.7262], ["Sb", "2b", 0.5, 0, 0], ["Sb", "2c", 0, 0, 0.5], ["Sb", "2d", 0.5, 0, 0.5], ["O", "4e", 0.015, 0.7282, 0.0391], ["O", "4e", 0.2144, 0.5352, 0.9643], ["O", "4e", 0.2393, 0.5353, 0.4667], ["O", "4e", 0.2844, 0.0373, 0.7498], ["O", "4e", 0.3039, 0.0339, 0.2721], ["O", "4e", 0.4863, 0.2499, 0.0288]], "relaxed_in": "r²SCAN", "starting_structure": "a calculated one from the Materials Project"}, "ground_state": {"method": "r²SCAN", "program": "our DFT code", "energy_above_hull_meV_per_atom": 15, "magnetic_order": "none"}, "run_times": {"this_property": ["Our DFT code, r²SCAN single point with density of states, 2 runs (40 atoms, 3×3×3 k-mesh, 7×7×7 k-mesh for the density of states): 82 to 91 s each on 16 vCPUs (AMD EPYC).", "Of these, the runs added for the analysis of the shells (methods run: r²SCAN) used 22 vCPU-minutes.", "Of these, the runs added for the analysis of the band edges (methods run: r²SCAN) used 24 vCPU-minutes.", "A calculation may also rest on runs that weren't added for it."]}}